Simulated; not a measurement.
{"formula": "YZrSbO6", "space_group": "P-31c", "property": "band gap", "method": {"name": "HSE06, without phonons or spin–orbit coupling, but for the values that name the coupling", "program": "dft", "known_error": "In our tests on crystals other than halides to which it gave 4 to 6 eV, HSE06 missed 14 measured band gaps by 0.4 eV on average, nearly always too narrow, and 28 edges of absorption by as much, either way."}, "notes": ["The change that spin–orbit coupling makes to the gap is from HSE06 made self-consistent with it."], "structure": {"cell": {"a": 5.364, "c": 9.611}, "sites": [["Y", "2b", 0, 0, 0], ["Zr", "2c", "1/3", "2/3", 0.25], ["Sb", "2d", "2/3", "1/3", 0.25], ["O", "12i", 0.0163, 0.3629, 0.6367]], "relaxed_in": "r²SCAN", "starting_structure": "a calculated one from the Alexandria database"}, "values": {"band_gap_eV": 5.45, "gap_type": "direct", "valence_top_at": "Γ", "conduction_bottom_at": "Γ", "least_direct_gap_eV": 5.45, "band_gap_with_spin_orbit_eV": 5.45, "least_direct_gap_with_spin_orbit_eV": 5.45}, "ground_state": {"method": "r²SCAN", "program": "dft", "energy_above_hull_meV_per_atom": 84, "band_gap_eV": 4.34, "band_gap_with_spin_orbit_eV": 4.33, "magnetic_order": "none"}, "run_times": {"this_property": ["HSE06 single point with band energies (18 atoms, 32 k-points, bands at 4 k-points): 21 s on 16 vCPUs (AMD EPYC).", "HSE06 single point (18 atoms, 18 k-points): 9 s on 16 vCPUs (AMD EPYC).", "HSE06+SOC single point (18 atoms, 18 k-points): 40 s on 16 vCPUs (AMD EPYC).", "Together these used 19 vCPU-minutes."]}}